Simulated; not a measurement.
{"formula": "BiMn2O5", "space_group": "Pbam", "property": "dielectric response", "method": {"name": "r²SCAN+U (U = 1.7 eV on Mn) finite displacements for the vibrations and the Born charges, by forces and Berry phases, and HSE06 perturbation theory for the electronic permittivity, at 0 K, in its magnetic order and averaged over that order's domains", "program": "dft", "known_error": "In our tests of this method on magnetic insulators in which HSE06 gave a value, most of them with a U, the electronic permittivity was typically 5% from the measured one (12 crystals, whose mean errors reached 10%), and the static one typically 7% (15, many measured at room temperature, whose mean errors reached 21%)."}, "notes": ["The indices and the reflectance, at normal incidence, hold well below the gap and above the vibrations, and the polarisability is by Clausius and Mossotti's relation. A single permittivity is a mean over directions, and the single index and the reflectance follow from the mean electronic permittivity. The principal indices are listed lowest first, and the birefringence is their spread.", "Tensors have x along a and y in the plane of a and b, and a Born tensor is that of the atom at its site's listed position, with a row for each direction of the field. An element's sites are numbered in the structure's order.", "The listed frequencies are harmonic, at Γ and transverse, with each degenerate set given once. Stability away from Γ wasn't calculated.", "The values leave out spin–orbit coupling.", "The remaining notes are on the crystal's structure and ground state.", "In our tests on oxides, the gap in r²SCAN with a U missed measured ones by 0.5 eV on average, and was about as often too wide as too narrow.", "r²SCAN+U can choose the wrong magnetic order, or give one to a crystal that really has none."], "caution": "Some of these results are doubtful; see the notes after them.", "structure": {"cell": {"a": 7.562, "b": 8.555, "c": 5.785}, "sites": [["Bi", "4g", 0.158, 0.3348, 0], ["Mn", "4e", 0, 0, 0.259], ["Mn", "4h", 0.0927, 0.6503, 0.5], ["O", "4f", 0, 0.5, 0.2859], ["O", "4g", 0.1543, 0.0561, 0], ["O", "4h", 0.1448, 0.0727, 0.5], ["O", "8i", 0.1128, 0.8004, 0.2531]], "relaxed_in": "r²SCAN+U (U = 1.7 eV on Mn)", "starting_structure": "a measured one from the Crystallography Open Database"}, "values": {"static_permittivity": 25.5, "electronic_permittivity": 6.48, "ionic_permittivity": 19.0, "refractive_index": 2.55, "principal_refractive_indices": [2.372, 2.597, 2.659], "birefringence": 0.287, "reflectance_below_the_gap": 0.19, "electronic_polarisability_Å3_per_formula_unit": 14.4, "static_permittivity_tensor": [[24.8, 0, 0], [0, 31.2, 0], [0, 0, 20.5]], "electronic_permittivity_tensor": [[5.63, 0, 0], [0, 6.75, 0], [0, 0, 7.07]], "born_charges_e": [{"site": "Bi", "mean": 5.06, "tensor": [[5.54, 0.53, 0], [0.32, 5.1, 0], [0, 0, 4.55]]}, {"site": "Mn1", "mean": 4.01, "tensor": [[2.43, -0.85, 0], [-0.97, 3.94, 0], [0, 0, 5.65]]}, {"site": "Mn2", "mean": 3.43, "tensor": [[2.14, 0.45, 0], [0.73, 4.41, 0], [0, 0, 3.75]]}, {"site": "O1", "mean": -2.58, "tensor": [[-1.81, 0.05, 0], [-0.1, -2.89, 0], [0, 0, -3.03]]}, {"site": "O2", "mean": -2.86, "tensor": [[-2.08, 0, 0], [0.33, -3.18, 0], [0, 0, -3.32]]}, {"site": "O3", "mean": -1.92, "tensor": [[-1.68, -0.42, 0], [-0.44, -1.13, 0], [0, 0, -2.93]]}, {"site": "O4", "mean": -2.57, "tensor": [[-2.27, 0.39, 0.3], [0.25, -3.13, 0.85], [0.72, 0.52, -2.33]]}], "infrared_active_frequencies_cm-1": [67, 79, 95, 126, 130, 134, 148, 216, 217, 230, 234, 236, 274, 280, 307, 314, 331, 383, 389, 399, 438, 439, 459, 461, 486, 491, 495, 507, 528, 542, 572, 597, 601, 603, 638, 654], "permittivity_that_each_adds": [1.73, 2.63, 3.55, 1.73, 0.09, 0.99, 0.03, 0.12, 0.01, 0.6, 0.01, 0.46, 0.0, 0.51, 0.03, 0.71, 0.27, 0.14, 0.01, 2.03, 0.2, 0.08, 0.83, 0.37, 0.12, 0.0, 0.45, 0.35, 0.44, 0.01, 0.23, 0.05, 0.07, 0.16, 0.02, 0.0], "other_optical_frequencies_cm-1": [78, 79, 86, 95, 97, 120, 133, 135, 142, 189, 193, 203, 203, 207, 207, 211, 238, 246, 254, 254, 295, 297, 315, 328, 331, 337, 356, 367, 368, 397, 412, 419, 421, 422, 433, 454, 454, 478, 478, 482, 494, 502, 503, 509, 515, 519, 542, 548, 548, 565, 589, 590, 606, 612, 619, 647, 665], "highest_polar_longitudinal_frequency_cm-1": 705}, "ground_state": {"method": "r²SCAN+U", "program": "dft", "energy_above_hull_meV_per_atom": 0, "magnetic_order": "antiferromagnetic"}, "notes_on_the_results": {"notes": ["Perturbation theory here doesn't take r²SCAN with spin, so the electronic permittivity is HSE06's, on the same structure. The field's k-mesh was a little too coarse. So HSE06's response is corrected by half of the change that PBEsol+U shows from that mesh to a converged one, since HSE06's electronic permittivity changed by about that share in our tests. Uncorrected, the mean electronic permittivity is 6.38.", "Of the 19.0 that the ions add to the mean permittivity, 3.55 comes from the vibration at 95 cm⁻¹ (kinetic energy 52% Bi, 29% Mn and 19% O), 2.63 from that at 79 cm⁻¹ (75% Bi and 17% Mn) and 2.03 from that at 399 cm⁻¹ (73% O and 27% Mn). The lowest vibration that adds 0.1 or more is at 67 cm⁻¹ (62% Bi, 20% O and 18% Mn), and adds 1.73. The polar vibrations' mean frequency, weighted by what each adds and taken over inverse squares, is 115 cm⁻¹.", "The lowest optical vibration's kinetic energy is 62% Bi, 20% O and 18% Mn, and the highest one's 91% O.", "The structure's symmetry forbids piezoelectricity.", "For comparison, the crystal was relaxed again and calculated wholly in PBEsol, with a U of 3.9 eV on Mn. Its volume there is 0.5% smaller. Its gap on the k-mesh is then 1.21 eV. That gives a mean electronic permittivity of 8.14 and a static one of 25.5, with the lowest vibration at 67 cm⁻¹. That relaxation, and any run in PBEsol with phonons or Berry phases, count in this record's times, but not in its values.", "The remaining notes are on the crystal's structure and ground state.", "An atom of Mn has a shortest bond of 1.88 Å, against 1.73 in the starting structure. So it may have ended in a higher spin state than the real crystal's, and then the structure, moments and gap aren't the real one's."]}, "run_times": {"this_property": ["r²SCAN+U finite-difference Γ-point phonons with their ground state (64 atoms, 24 k-points, spin-polarised): 3.6 h on 16 vCPUs (AMD EPYC).", "r²SCAN+U single point with Berry-phase polarisation, 57 runs (64 atoms, 40 k-points, spin-polarised): 6.4 to 42 min each on 16 vCPUs, summing to 16 h.", "HSE06 single point (64 atoms, 6 k-points, spin-polarised): 36 min on 16 vCPUs (Intel Xeon).", "HSE06 DFPT permittivity and Born charges with their ground state (64 atoms, 6 k-points, spin-polarised): 65 min on 32 vCPUs (AMD EPYC).", "PBEsol+U single point, 2 runs (64 atoms, 12 k-points, spin-polarised): 61 to 81 s each on 4 vCPUs (Intel Xeon).", "PBEsol+U single point, 2 runs (64 atoms, 60 k-points, spin-polarised): 39 s to 1.8 min each on 16 vCPUs.", "PBEsol+U search for the lowest filling of the orbitals (64 atoms, 4 k-points, spin-polarised, light settings): 61 s on 4 vCPUs (Intel Xeon).", "PBEsol+U single point with band energies, 5 runs (64 atoms, 60 k-points, spin-polarised): from 1.7 min (bands at 27 k-points) to 5.5 min (bands at 81 k-points) on 16 vCPUs, summing to 18 min.", "PBEsol+U DFPT permittivity and Born charges with their ground state (64 atoms, 6 k-points, spin-polarised): 17 min on 16 vCPUs (Intel Xeon).", "PBEsol+U DFPT permittivity and Born charges with their ground state (64 atoms, 36 k-points, 192-point k-mesh for the field's response in a reduced basis, spin-polarised): 24 min on 32 vCPUs (AMD EPYC).", "PBEsol+U relaxation (64 atoms, 12 k-points, spin-polarised, 6 steps): 46 s on 16 vCPUs (Intel Xeon).", "PBEsol+U DFPT Γ-point phonons, permittivity and Born charges with their ground state (64 atoms, 36 k-points, further k-points of its own for the field's response, spin-polarised): 36 min on 16 vCPUs (AMD EPYC).", "Together these used 384 vCPU-hours."]}}